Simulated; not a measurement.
{"formula": "Li2TcBr6", "space_group": "R-3", "property": "effective masses", "method": {"name": "r²SCAN+rVV10 without spin–orbit coupling or phonons, as the bare bands' conductivity masses, averaged over each edge's carriers at 300 K", "program": "The DFT code and BoltzTraP2 26.3.1"}, "notes": ["A carrier's mass is the harmonic mean over directions.", "The distance to the next band is the least at one k-point, among the states within 0.1 eV of the edge.", "The masses are averaged over magnetic domains.", "The moments are held in their order, which a real crystal may have lost at 300 K. Another order, even of nearly the same energy, can halve or double a heavy mass.", "The remaining notes are on the crystal's structure and ground state.", "Without a U, the gap in r²SCAN+rVV10 of a compound with moments on an open d shell can be several times too narrow.", "r²SCAN+rVV10 can choose the wrong magnetic order, or give one to a crystal that really has none."], "caution": "Some of these results are doubtful; see the notes after them.", "structure": {"cell": {"a": 6.546, "c": 18.326}, "sites": [["Li", "6c", 0, 0, 0.3319], ["Tc", "3a", 0, 0, 0], ["Br", "18f", 0.0038, 0.3155, 0.0801]], "relaxed_in": "r²SCAN+rVV10", "starting_structure": "a calculated one, made by putting other elements into a structure from the Materials Project or the Crystallography Open Database and relaxing it with the learned potential PET-OMat"}, "values": {"electron_mass_mₑ": 5.6, "electron_masses_by_direction_mₑ": {"in the ab plane": 5.5, "along c": 5.8}, "electron_density_of_states_mass_mₑ": 6.5, "effective_density_of_conduction_states_at_300_K_per_cm3": 4.2e+20, "distance_to_the_next_conduction_band_of_its_spin_eV": 0.01, "hole_mass_mₑ": 4.5, "hole_masses_by_direction_mₑ": {"in the ab plane": 4.9, "along c": 3.9}, "hole_density_of_states_mass_mₑ": 6.4, "effective_density_of_valence_states_at_300_K_per_cm3": 4.1e+20, "distance_to_the_next_valence_band_of_its_spin_eV": 0.02}, "ground_state": {"method": "r²SCAN+rVV10", "program": "dft", "energy_above_hull_meV_per_atom": 0, "magnetic_order": "antiferromagnetic"}, "notes_on_the_results": {"notes": ["The magnetic cell is twice as large as the crystal's primitive cell. That folds the bands, so the next band can be the same one, brought from another wavevector."], "on_the_method": {"known_error": "We have no test on magnets or on bands as narrow as its electrons' and holes', whose masses depend strongly on the functional, and whose real carriers often hop as small polarons."}}, "run_times": {"this_property": ["r²SCAN+rVV10 single point with band energies, 5 runs (18 atoms, 100 k-points, spin-polarised): from 21 s (bands at 71 k-points) to 2.4 min (bands at 290 k-points) on 16 vCPUs, summing to 5.5 min.", "BoltzTraP2, band interpolation and Boltzmann transport (18 atoms, 20 bands, 596 irreducible k-points): 14 s on 4 vCPUs (AMD EPYC).", "Together these used 88 vCPU-minutes."]}}